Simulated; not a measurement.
{"formula": "Pr3Ag4Sn4", "space_group": "Immm", "property": "electric field gradients and quadrupole couplings", "method": {"name": "r²SCAN", "program": "our DFT code", "known_error": "In our tests on 74 crystals, 83 quadrupole couplings of various elements lay typically 10% from the measured ones, and within 25% four times in five, though small ones can be far off."}, "notes": ["The gradients are for atoms at rest. Vzz is the tensor's principal value of largest size. A site's number counts its element's sites in the structure's order.", "Spin–orbit coupling is left out, which can move the gradients at and beside Sn. In our tests it moved some heavy elements' by next to nothing, and Bi's in Bi₂Se₃ by over half.", "In our tests on five metals of lanthanides with 4f in the core, each relaxed in both codes, our DFT code's and VASP's gradients at atoms other than the lanthanide and Pt differed by up to a quarter, and small ones and their asymmetries by more.", "The remaining notes are on the crystal's structure and ground state.", "Pr is calculated as trivalent, with its 4f electrons held in the core, so their moment and levels are left out. Its PAW file is pslibrary's, regenerated with an added f projector that was set by agreement with VASP.", "The ground state's values with spin–orbit coupling are our DFT code's without it, plus the changes that VASP finds in r²SCAN, since our DFT code can't add it with our PAW files that hold 4f electrons in the core."], "caution": "Some of these results are doubtful; see the notes after them.", "values": {"sites": {"Pr1": {"Vzz_1e21_V_per_m2": null}, "Pr2": {"Vzz_1e21_V_per_m2": null}, "Ag": {"Vzz_1e21_V_per_m2": -3.07, "asymmetry": 0.39, "Vzz_axis": "at 44° to its shortest bond (to Sn)"}, "Sn1": {"Vzz_1e21_V_per_m2": 10.4, "asymmetry": 0.69}, "Sn2": {"Vzz_1e21_V_per_m2": 11.4, "asymmetry": 0.78}}}, "structure": {"cell": {"a": 4.696, "b": 7.403, "c": 15.606}, "sites": [["Pr", "2a", 0, 0, 0], ["Pr", "4j", 0.5, 0, 0.3696], ["Ag", "8l", 0, 0.3067, 0.3304], ["Sn", "4h", 0, 0.1935, 0.5], ["Sn", "4i", 0, 0, 0.2156]], "relaxed_in": "r²SCAN", "starting_structure": "a calculated one from the Materials Project"}, "ground_state": {"method": "r²SCAN", "program": "our DFT code", "energy_above_hull_meV_per_atom": 0, "magnetic_order_without_4f_moments": "none"}, "notes_on_the_results": {"notes": ["In 10²¹ V/m², Vzz comes out as −5.11 (asymmetry 0.76) at Pr1 and +4.75 (asymmetry 0.14) at Pr2. That isn't given as a value, since the 4f electrons are frozen as a round shell, which leaves out their own gradient.", "By Löwdin's projections, Ag's d orbitals hold 9.79 electrons, and dxy + dx²−y² − (dxz + dyz)/2 − dz² is +0.01, with z along the axis of Vzz. These counts move charge from anions to cations, so they compare only between sites with like neighbours, and to about 0.03 electron. A positive imbalance makes Vzz more positive, but uneven p orbitals, which aren't counted, often outweigh it.", "At Sn1 and Sn2, a coarser mesh of k-points may change the gradient by up to a quarter, or by 0.04 × 10²¹ V/m² where it is small."]}, "run_times": {"this_property": ["Our DFT code, r²SCAN single point with electric field gradients, 2 runs (11 atoms): 14 s (432 k-points) and 21 s (768 k-points) on 16 vCPUs (AMD EPYC).", "Our DFT code, r²SCAN single point (11 atoms, 432 k-points): 24 s on 16 vCPUs (AMD EPYC).", "Together these used 16 vCPU-minutes."]}}